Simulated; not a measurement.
{"formula": "Li2VF4", "space_group": "Imma", "property": "refractive index and optical absorption", "method": {"name": "r²SCAN+U by independent particles, moved to HSE06's gap, without excitons, local fields, phonons or spin–orbit coupling", "program": "dft", "known_error": "We have no test on magnets, and in our tests on 54 other crystals with direct gaps over 1.2 eV, it missed the refractive index measured below the gap by 3% on average."}, "notes": ["In a magnet one shift for all transitions is crude, and those within an ion's own shell, which colour many such crystals, are missing.", "The onsets share the error of HSE06's gap. In our tests on 44 magnetic insulators of 3d metals, HSE06 missed the measured gap, mostly an edge of absorption, by 0.7 eV on average, and was usually too wide.", "The remaining notes are on the crystal's structure and ground state.", "In our tests on five chlorides and bromides, the gap in r²SCAN with a U was up to 1.5 eV too narrow. We have tested no fluoride, whose gap may be several eV too narrow.", "r²SCAN+U can choose the wrong magnetic order, or give one to a crystal that really has none."], "caution": "The crystal's structure or ground state is in some doubt; see the notes after the results.", "structure": {"cell": {"a": 5.884, "b": 5.942, "c": 8.478}, "sites": [["Li", "4c", 0.25, 0.25, 0.25], ["Li", "4e", 0, 0.25, 0.6325], ["V", "4a", 0, 0, 0], ["F", "8h", 0, 0.0152, 0.2422], ["F", "8i", 0.2474, 0.25, 0.0075]], "relaxed_in": "r²SCAN+U (U = 1 eV on V)", "starting_structure": "a calculated one from the Materials Project"}, "values": {"refractive_index_at_long_wavelengths": 1.47, "electronic_permittivity": 2.16, "refractive_index_at_589_nm": 1.48, "refractive_index_at_589_nm_by_polarisation": {"along a": 1.45, "along b": 1.51, "along c": 1.47}, "birefringence_at_long_wavelengths": 0.052, "birefringence_at_589_nm": 0.059, "abbe_number": 68, "onset_of_direct_absorption_at_1_per_μm_eV": 5.72, "onset_above_band_gap_eV": 1.25, "onset_of_direct_absorption_at_10_per_μm_eV": 5.85, "direct_absorption_at_589_nm_per_μm": 0, "efficiency_of_an_ideal_solar_cell_0.5_μm_thick_by_direct_absorption_percent": 0.0}, "ground_state": {"method": "r²SCAN+U", "program": "dft", "energy_above_hull_meV_per_atom": 28, "magnetic_order": "antiferromagnetic"}, "notes_on_the_results": {"notes": ["Every transition is moved up by 1.03 eV, which makes the least direct gap 4.56 eV, as in HSE06. The band gap in HSE06 is 4.47 eV, and without phonons nothing is absorbed between the two.", "The transition across r²SCAN+U's least direct gap, at Γ, is forbidden or nearly so: its Kane energy 2|p|²/m is under 0.01 eV. No transition at that point up to 3.0 eV higher has a mean Kane energy of 1 eV.", "Direct absorption that is under 1 per μm, but can still matter in a thick piece, begins at the least direct gap of 4.56 eV.", "Some polarisation reaches 1 per μm at 5.69 eV, and at 5.87 eV all of them do, a spread of 0.18 eV. By axis, it is first reached at 5.87 eV along a, 5.69 eV along b and 5.73 eV along c.", "Up to 12 eV, the mean ε₂, smoothed by 0.1 eV, has peaks of 1.4 at 5.9 eV and 2.8 at 11.2 eV.", "The remaining notes are on the crystal's structure and ground state.", "Another structure of this formula, one from the Materials Project in space group P4_122, lies 6 meV per atom below the crystal."]}, "run_times": {"this_property": ["HSE06 single point with band energies (14 atoms, 48 k-points, bands at 3 k-points, spin-polarised): 25 s on 16 vCPUs (Intel Xeon).", "r²SCAN+U single point with independent-particle optics (14 atoms, 245 k-points, 93 bands, k·p interpolation between the k-points, spin-polarised): 35 s on 16 vCPUs (Intel Xeon).", "r²SCAN+U single point with independent-particle optics (14 atoms, 245 k-points, 1 k-point for the optics, 33 empty bands, spin-polarised): 29 s on 16 vCPUs (Intel Xeon).", "Together these used 24 vCPU-minutes."]}}